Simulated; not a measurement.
{"formula": "KZnTiSe3", "space_group": "P2_1/m", "property": "relaxed structure and formation energy", "method": {"name": "r²SCAN+rVV10", "program": "dft"}, "notes": ["A learned potential took the relaxation's first steps, and DFT finished it. No distortion of lower symmetry was looked for, except any that an order of spins or orbitals brings, so the crystal may be unstable against one.", "The hull is built from a list of measured and predicted phases of these elements, in the same method. Most of those were relaxed by a learned potential and then loosely by DFT, which in a few left the potential's cell as it was.", "In our tests the cohesive energies of 22 transition metals missed by 0.4 eV per atom on average, and a compound carries its elements' errors in proportion.", "A label such as Se1 counts that element's sites, in the structure's order.", "The formation energy is relative to bcc K, hcp Zn, ω-Ti (lower in r²SCAN+rVV10 than its usual form) and trigonal Se.", "Our list of phases has no other structure of this formula, so none was compared.", "r²SCAN+rVV10 can give a metal moments that are too large, or that the real one lacks, and can choose the wrong order."], "caution": "Some of these results are doubtful; see the notes after them.", "structure": {"cell": {"a": 8.623, "b": 3.842, "c": 9.455, "beta": 110.08}, "sites": [["K", "2e", 0.2015, 0.25, 0.2425], ["Zn", "2e", 0.0864, 0.25, 0.6093], ["Ti", "2e", 0.6471, 0.25, 0.12], ["Se", "2e", 0.1351, 0.25, 0.8739], ["Se", "2e", 0.534, 0.25, 0.8369], ["Se", "2e", 0.7775, 0.25, 0.4575]], "relaxed_in": "r²SCAN+rVV10", "before_relaxation": {"source": "a calculated one from the Alexandria database", "space_group": "P2_1/m", "cell": {"a": 8.814, "b": 3.873, "c": 9.691, "beta": 111.24}, "sites": [["K", "2e", 0.2021, 0.25, 0.2412], ["Zn", "2e", 0.0869, 0.25, 0.6097], ["Ti", "2e", 0.6457, 0.25, 0.1199], ["Se", "2e", 0.1394, 0.25, 0.8729], ["Se", "2e", 0.5332, 0.25, 0.8402], ["Se", "2e", 0.7771, 0.25, 0.455]]}}, "values": {"formation_energy_eV_per_atom": -1.216, "energy_above_hull_meV_per_atom": 24, "cohesive_energy_eV_per_atom": 3.82, "band_gap_eV": 0.0, "states_at_fermi_level_per_eV_per_atom": 0.17, "unenhanced_sommerfeld_coefficient_mJ_per_K2_per_mol_of_atoms": 0.39, "density_g_per_cm3": 4.39, "volume_Å3_per_atom": 24.52, "magnetic_order": "ferromagnetic", "kind_of_order_is_decided_in_this_method": false, "net_moment_μB_per_formula_unit": 1.0, "dimensions_of_bonding": 3, "is_polar": false, "nearest_neighbours_Å": {"Zn–Se": 2.39, "Ti–Se": 2.51, "K–Se": 3.26}, "neighbours": {"K": "7 Se at 3.26 to 3.38 Å", "Zn": "4 Se (1 at 2.39, 2 at 2.44 and 1 at 2.56 Å) and 2 Zn at 2.84 Å [ZnSe₄ tetrahedron, angles 104 to 111°]", "Ti": "6 Se (5 at 2.51 to 2.67 and 1 at 3.00 Å) and 2 Ti at 3.36 Å [TiSe₆ octahedron, uneven bonds, angles 82 to 98°]", "Se1": "1 Zn at 2.39 Å, 2 Ti at 2.67 Å and 3 K (1 at 3.33 and 2 at 3.34 Å)", "Se2": "3 Ti (1 at 2.51 and 2 at 2.59 Å) and 2 K at 3.26 Å", "Se3": "3 Zn (2 at 2.44 and 1 at 2.56 Å), 1 Ti at 3.00 Å and 2 K at 3.38 Å"}, "shortest_distances_of_other_pairs_Å": {"Zn–Ti": 3.39, "K–Zn": 3.77, "K–K": 3.84}, "lowest_mixture_of_other_formulas": [{"formula": "K2Zn3Se4", "space_group": "Ibam", "share_of_atoms": 0.5, "formation_energy_eV_per_atom": -1.054, "structure_is_from": "the Materials Project"}, {"formula": "KTi5Se8", "space_group": "C2/m", "share_of_atoms": 0.417, "formation_energy_eV_per_atom": -1.423, "structure_is_from": "the Materials Project"}, {"formula": "K4TiSe4", "space_group": "C2/c", "share_of_atoms": 0.054, "formation_energy_eV_per_atom": -1.466, "structure_is_from": "our own calculations"}, {"formula": "KTi6Se8", "space_group": "P-3", "share_of_atoms": 0.03, "formation_energy_eV_per_atom": -1.417, "structure_is_from": "the Materials Project"}], "energy_above_that_mixture_meV_per_atom": 24}, "notes_on_the_results": {"notes": ["The states at the Fermi level are averaged over about 0.1 eV. Its bands overlap so little that this average may be what gives it most of them, so they and the Sommerfeld coefficient are only rough.", "Another state ties with parallel spins, which are shown by convention.", "Through its 4 Se, Zn shares edges with 2 Zn and 2 Ti, and corners with 2 Zn (Zn–Se–Zn 104°) and 1 Ti. Through its 6 Se, Ti shares edges with 2 Zn and 4 Ti, and a corner with 1 Zn. That count leaves out K.", "The magnetic order is undecided, since the lowest states are too close to rank with confidence.", "It has no gap, as the valence and conduction bands overlap, by at least 0.11 eV.", "Its bands, in r²SCAN+rVV10, touch or overlap only slightly, and that functional can close a real gap."], "on_the_method": {"known_error": "On compounds with a large volume per atom in our tests, it missed measured formation enthalpies by 0.06 eV per atom and volumes by 1.7% on average. Its competing phases and elements may have used any of our builds. Put on one zero, their energies agreed within 0.13 meV per atom in nine of ten, but about one magnetic run in fifty ended in another state."}}, "run_times": {"relaxation_and_ground_state": ["The learned potential PET-MAD, first guess at the structure, which DFT may not use (12 atoms): 18 s on 4 vCPUs (Intel Xeon).", "r²SCAN+rVV10 single point (12 atoms, 36 k-points, spin-polarised): 30 s on 4 vCPUs (Intel Xeon).", "r²SCAN+rVV10 single point, 18 runs: from 15 s (12 atoms, 168 k-points, spin-polarised, light settings) to 2.0 min (24 atoms, 168 k-points, spin-polarised) on 16 vCPUs (Intel Xeon), summing to 11 min.", "r²SCAN+rVV10 relaxation (12 atoms, 120 k-points, spin-polarised, 6 steps): 37 s on 16 vCPUs (Intel Xeon).", "r²SCAN+rVV10 single point with band energies, 3 runs (12 atoms, 336 k-points, spin-polarised): from 24 s (bands at 15 k-points) to 59 s (bands at 234 k-points) on 16 vCPUs (Intel Xeon), summing to 2.3 min.", "Together these used 3.9 vCPU-hours."]}}